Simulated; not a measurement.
{"formula": "TaNiRh", "space_group": "P6_3/mmc", "property": "optical response and colour of a metal", "method": {"name": "r²SCAN", "program": "dft", "known_error": "In our tests on 21 metals, its reflectance near 633 nm missed the measured one by 4 percentage points in the median, but by 19 to 28 in copper, TiN and AuAl₂, and in an earlier test by 38 in VN."}, "notes": ["The spectrum is that of independent particles, without local fields or spin–orbit coupling. The free electrons' damping isn't calculated, but taken as 0.1 eV. The transitions between bands are smeared by 0.1 eV, and their lifetimes, which would smooth peaks and dips, are left out.", "A reflectance is a flat surface's at normal incidence, and the colour is that of its mirror reflection in daylight. They and ε are means over polarisations. The film is free-standing and has that mean ε, and the sunlight is AM1.5G. The sphere is far smaller than the wavelength, and a value for a range is a mean over photon energy. The dip is the lowest clear local minimum from 390 to 750 nm, and its place is only rough.", "The lowest plasmon is taken as the first energy at which ε₁ rises through zero with an ε₂ under 2, or under 5 if that zero is sharp. The strongest peak of energy loss can lie far higher. Over 8 eV ε₁ often grazes zero, so the plasmon can be many eV wide, and another zero could have counted. Its energy hasn't been tested against measurement."], "values": {"unscreened_plasma_energy_of_free_electrons_eV": 2.89, "least_unscreened_plasma_energy_over_polarisations_eV": 2.8, "polarisation_of_plasmon_and_onset": "none, as they are those of the mean ε", "lowest_plasmon_eV": 15.57, "interband_onset_eV": null, "reflectance_percent": {"450 nm": 53, "550 nm": 48, "633 nm": 46, "650 nm": 47}, "permittivity_at_633_nm": {"ε1": 7.8, "ε2": 17}, "dip_in_reflectance": {"wavelength_nm": 610, "reflectance_percent": 45}, "interband_ε2": {"0.5 eV": 72, "0.75 eV": 57, "1 eV": 40, "1.25 eV": 38, "1.5 eV": 27, "2 eV": 16, "3 eV": 25, "5 eV": 13}, "colour_CIELAB": {"L*": 75, "a*": -1, "b*": -5, "C*": 5}, "sunlight_absorbed_by_an_opaque_piece_percent": 44, "daylight_through_a_10_nm_film_percent": 22, "width_of_hyperbolic_range_eV": 0.0, "absorption_of_a_small_sphere_in_water_um2_per_um3": {"400 to 700 nm": 8.4, "700 to 1350 nm": 4.7}, "mean_interband_ε2_from_800_to_2500_nm": 45}, "structure": {"cell": {"a": 4.248, "c": 5.303}, "sites": [["Ta", "2c", "1/3", "2/3", 0.25], ["Ni", "2d", "1/3", "2/3", 0.75], ["Rh", "2a", 0, 0, 0]], "relaxed_in": "r²SCAN", "starting_structure": "a calculated one from the Alexandria database"}, "ground_state": {"method": "r²SCAN", "program": "dft", "energy_above_hull_meV_per_atom": 41, "magnetic_order": "none"}, "notes_on_the_results": {"notes": ["The free electrons' plasma energy is 2.89 eV (2.9 across c and 2.8 along c). The mean ε₁ first rises through zero at 0.45 eV, but with an ε₂ of 86 that is too damped to count as a plasmon. The lowest zero that is sharp, or has little loss, is the plasmon at 15.57 eV.", "Up to 8 eV, the mean ε₂ of the transitions between bands has a local peak of 30 at 3.3 eV. It is already over 1 at 0.3 eV, the lowest energy that is looked at, so no onset is given. A clear window, in which it stays under 1 just above the plasmon, is looked for only where the plasmon lies under 5 eV.", "Between 0.5 and 5 eV, a small sphere of it in water absorbs with its most prominent peak at 1.92 eV, where its cross-section for each volume is 8.7 μm² per μm³ and ε is 5.3 + 16i for the polarisation that absorbs most. By 5 eV that cross-section has risen further, to 40. The sphere's plasmon needs ε₁ near −3.5 and a small ε₂.", "From 0.43 eV to 1.30 eV, ε₁ is negative for one polarisation and positive for another, and that is the widest of several such stretches. But to count as hyperbolic it has to be larger in size than ε₂ in both, and no such range is 0.05 eV wide. Within that stretch it comes nearest at 1.00 eV, where ε is 13 + 43i across c and −12 + 38i along c."]}, "run_times": {"this_property": ["r²SCAN single point with independent-particle optics (6 atoms, 800 k-points, 106 bands, k·p interpolation between the k-points): 71 s on 4 vCPUs (AMD EPYC)."]}}